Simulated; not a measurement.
{"formula": "SrCaZnSbAs", "space_group": "Cmc2_1", "property": "electric field gradients and quadrupole couplings", "method": {"name": "r²SCAN+rVV10", "program": "dft", "known_error": "In our tests on 74 crystals, 83 quadrupole couplings of various elements lay typically 10% from the measured ones, and within 25% four times in five, though small ones can be far off."}, "notes": ["The gradients are for atoms at rest. Vzz is the tensor's principal value of largest size. A coupling is the size of eQVzz/h, for the isotope's tabulated quadrupole moment Q (Stone, IAEA, INDC(NDS)-0833, 2021).", "Spin–orbit coupling is left out, which can move the gradients at and beside Sb. In our tests it moved some heavy elements' by next to nothing, and Bi's in Bi₂Se₃ by over half.", "The remaining notes are on the crystal's structure and ground state.", "Without spin–orbit coupling, a narrow gap in r²SCAN+rVV10 of a compound of Sb, Te, Hg or Tl can be too wide as well as too narrow.", "With spin–orbit coupling a gap in r²SCAN+rVV10 is usually too narrow, so it needn't be nearer the real one than the gap without."], "structure": {"cell": {"a": 4.406, "b": 17.424, "c": 6.981}, "sites": [["Sr", "4a", 0, 0.1928, 0], ["Ca", "4a", 0, 0.0167, 0.2731], ["Zn", "4a", 0, 0.4113, 0.1219], ["Sb", "4a", 0, 0.165, 0.516], ["As", "4a", 0, 0.4427, 0.4902]], "relaxed_in": "r²SCAN+rVV10", "starting_structure": "a calculated one from the Open Quantum Materials Database"}, "values": {"sites": {"Sr": {"Vzz_1e21_V_per_m2": 1.72, "asymmetry": 0.68, "isotope": "87Sr", "quadrupole_coupling_size_MHz": 12.7, "highest_NQR_line_MHz": 2.03}, "Ca": {"Vzz_1e21_V_per_m2": 1.43, "asymmetry": 0.55, "isotope": "43Ca", "quadrupole_coupling_size_MHz": 1.41, "highest_NQR_line_MHz": 0.292}, "Zn": {"Vzz_1e21_V_per_m2": 2.67, "asymmetry": 0.52, "isotope": "67Zn", "quadrupole_coupling_size_MHz": 7.87, "highest_NQR_line_MHz": 2.25}, "Sb": {"Vzz_1e21_V_per_m2": -14.9, "asymmetry": 0.27, "isotope": "121Sb", "quadrupole_coupling_size_MHz": 196, "highest_NQR_line_MHz": 57.8}, "As": {"Vzz_1e21_V_per_m2": 11.5, "asymmetry": 0.59, "Vzz_axis": "at 34° to its shortest bond (to Zn)", "isotope": "75As", "quadrupole_coupling_size_MHz": 86.7, "highest_NQR_line_MHz": 45.8}}}, "ground_state": {"method": "r²SCAN+rVV10", "program": "dft", "energy_above_hull_meV_per_atom": 0, "magnetic_order": "none"}, "notes_on_the_results": {"notes": ["By Löwdin's projections, As's p orbital along the axis of Vzz holds 1.38 electrons, and the two across it 1.46 each on average. These counts move charge from anions to cations, so they compare only between sites with like neighbours, and to about 0.03 electron. In our tests an imbalance of under 0.2 electron followed the gradient poorly."]}, "run_times": {"this_property": ["r²SCAN+rVV10 single point with electric field gradients (10 atoms, 162 k-points): 30 s on 4 vCPUs (AMD EPYC).", "r²SCAN+rVV10 single point (10 atoms, 162 k-points): 42 s on 4 vCPUs (AMD EPYC).", "Together these used 4.8 vCPU-minutes."]}}